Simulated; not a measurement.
{"formula": "CaAl2O4", "space_group": "P6_3", "property": "Seebeck coefficient against doping and temperature", "of": {"carriers": "holes"}, "method": {"name": "Boltzmann equation at a constant relaxation time, on HSE06's bands with spin–orbit coupling, as our own script fitted them to its levels and r²SCAN's", "program": "The DFT code and BoltzTraP2 26.3.1", "known_error": "In our only tests with gaps over 1 eV in r²SCAN, on three oxides and TiCoSb, whose gaps reach 2.2 eV, it fell short of all 14 measured coefficients, typically by a third. Our checks add no k-points between the lines that a note describes, so a value can occasionally be off by several times what they show, above all where many bands cross near an edge, as in a supercell."}, "notes": ["Each mass is that of one parabolic band with as many holes and the same conductivity or Seebeck coefficient.", "The values without an axis are for grains of all orientations side by side.", "While one sign of carrier conducts, the coefficient depends on how the relaxation time changes with energy, and not on its length. The second set of values has scattering in proportion to the density of states, which in doped crystals missed measurements by more, nearly always falling short, and sometimes had the wrong sign.", "Doping only moves the Fermi level in the static crystal's bands, which is crude at 10²¹ per cm³. Phonon drag and polarons are left out, and whether the crystal can be so doped or so heated isn't calculated.", "The remaining notes are on the crystal's structure and ground state.", "A real form can lie above another if it is made at high pressure or temperature. DFT can also misrank two forms, as r²SCAN puts rutile above anatase, and hcp Co above bcc.", "The gap in r²SCAN is typically 20 to 30% too narrow, by our tests."], "caution": "Some of these results are doubtful; see the notes after them.", "structure": {"cell": {"a": 8.745, "c": 8.094}, "sites": [["Ca", "2a", 0, 0, 0], ["Ca", "2b", "1/3", "2/3", 0.0031], ["Ca", "2b", "1/3", "2/3", 0.5708], ["Al", "6c", 0.0207, 0.3392, 0.705], ["Al", "6c", 0.0278, 0.3419, 0.3118], ["O", "6c", 0.0984, 0.553, 0.787], ["O", "6c", 0.111, 0.2244, 0.8033], ["O", "6c", 0.1216, 0.3837, 0.5092], ["O", "6c", 0.2081, 0.7909, 0.1768]], "relaxed_in": "r²SCAN", "starting_structure": "a calculated one from the Materials Project"}, "values": {"net_doping_per_cm3": [1e+18, 1e+19, 1e+20, 1e+21], "seebeck_coefficient_microvolt_per_K": {"300 K": [640, 442, 248, 81], "600 K": [739, 540, 344, 158], "900 K": [798, 599, 402, 209]}, "seebeck_coefficient_with_scattering_by_density_of_states_microvolt_per_K": {"300 K": [583, 385, 192, 17], "600 K": [678, 480, 282, 92], "900 K": [738, 540, 342, 148]}, "seebeck_coefficient_by_axis_microvolt_per_K": {"a": {"300 K": [626, 428, 231, 41], "600 K": [708, 510, 312, 121], "900 K": [772, 573, 376, 184]}, "c": {"300 K": [647, 450, 257, 98], "600 K": [752, 554, 357, 171], "900 K": [806, 608, 410, 217]}}, "conductivity_over_relaxation_time_1e18_per_ohm_m_s": {"300 K": [0.0079, 0.079, 0.76, 5.1], "600 K": [0.0039, 0.039, 0.38, 3.0], "900 K": [0.0023, 0.023, 0.23, 2.0]}, "conductivity_over_relaxation_time_by_axis_1e18_per_ohm_m_s": {"a": {"300 K": [0.0042, 0.042, 0.4, 2.2], "600 K": [0.0018, 0.017, 0.17, 1.2], "900 K": [0.00089, 0.0089, 0.087, 0.71]}, "c": {"300 K": [0.015, 0.15, 1.5, 11], "600 K": [0.0083, 0.083, 0.81, 6.7], "900 K": [0.0052, 0.052, 0.51, 4.5]}}, "fermi_level_below_the_valence_band_top_eV": {"300 K": [-0.13, -0.07, -0.01, 0.08], "600 K": [-0.34, -0.22, -0.1, 0.03], "900 K": [-0.58, -0.4, -0.22, -0.04]}, "conductivity_mass_in_electron_masses": {"300 K": [3.6, 3.6, 3.7, 5.5], "600 K": [7.1, 7.2, 7.4, 9.4], "900 K": [12, 12, 12, 14]}, "seebeck_mass_in_electron_masses": {"300 K": [3.1, 3.1, 3.1, 2.8], "600 K": [3.3, 3.3, 3.3, 3.3], "900 K": [3.5, 3.5, 3.5, 3.5]}, "highest_power_factor_over_relaxation_time_1e10_W_per_m_K2_s": {"300 K": 5.4, "600 K": 7.8, "900 K": 8.7}, "doping_at_that_power_factor_per_cm3": {"300 K": 3e+20, "600 K": 7e+20, "900 K": 1e+21}, "seebeck_coefficient_at_that_power_factor_microvolt_per_K": {"300 K": 172, "600 K": 187, "900 K": 209}, "gap_of_these_bands_eV": 5.99}, "ground_state": {"method": "r²SCAN", "program": "dft", "energy_above_hull_meV_per_atom": 20, "magnetic_order": "none"}, "notes_on_the_results": {"notes": ["The bands are r²SCAN's, corrected by a fit to HSE06's own levels at 34 k-points. Near the edges the fit misses a point that is left out of it by about 1 meV, on average.", "The bands have a gap of 5.99 eV, against a gap of 4.97 eV in r²SCAN with spin–orbit coupling.", "Within 0.3 eV of their top, the valence bands have maxima at Γ (one valley), at K (one valley, in one spin–orbit branch, 0.13 eV lower), at K (one valley, 0.16 eV lower), at a point near k = (0, 0, 0.23) (2 valleys, 0.21 eV lower) and further off at other points. Here k is in the reciprocal axes of the conventional cell. Valleys with a barrier of under 15 meV between them count as one. Where the coupling parts the spins, a valley that is named for a point may lie beside it. Where two bands cross, the interpolation can make the crossing look like a valley.", "The sums count the calculated bands' states within 1.2 eV of the band edges, with BoltzTraP2's limit on the Fermi function's argument (fd._FD_XMAX) set to 60. For the second set, our script finds the mean squared velocity at each energy in bins of 0.005 meV, on up to eight randomly shifted k-meshes.", "BoltzTraP2 interpolated the bands from 121 k-points that symmetry leaves distinct, and misses further points near the edges by about 1 meV. The crystal's lattice planes lie up to 8.1 Å apart, so each k-point near a band edge was put on a line of 20 across the zone, at right angles to those planes. As a check, the sums were repeated with lines of half as many, and with a Fourier series that is smoother from one line to the next, each time with other random shifts. That changes the given tables of Seebeck coefficients and conductivities by 4% or less, with a coefficient's size taken as at least 86 μV/K and at most 500.", "The highest power factor is sought among the dopings of 10¹⁷ to 10²¹ per cm³ that give the coefficient the carriers' own sign, and leave the Fermi level within 0.5 eV of the gap. At 900 K it is still rising at one of those limits.", "The remaining notes are on the crystal's structure and ground state.", "The crystal lies 20 meV per atom above another structure of this formula, one from the Materials Project in space group P2_1/m."]}, "run_times": {"this_property": ["r²SCAN+SOC single point with band energies, 4 runs (42 atoms, 3×3×3 k-mesh): from 24 s (bands at 4 k-points) to 93 s (bands at 35 k-points) on 16 vCPUs (AMD EPYC), summing to 3.1 min.", "Gaussian-process model of a hybrid's correction to the bands, 3 runs: 1 to 2 s each on 4 vCPUs (AMD EPYC), summing to 5 s.", "HSE06+SOC single point with band energies, 5 runs (42 atoms, 2×2×2 k-mesh, bands at 6 k-points, light settings): 3.6 to 4.7 min each on 32 vCPUs (AMD EPYC), summing to 20 min.", "r²SCAN+SOC single point with band energies, 2 runs (42 atoms, 3×3×3 k-mesh, bands at 47 k-points): 5.1 to 7.3 min each on 16 vCPUs (Intel Xeon).", "BoltzTraP2, band interpolation and Boltzmann transport, 3 runs (42 atoms, 52 bands): from 47 s (121 irreducible k-points) to 52 s (76 irreducible k-points) on 4 vCPUs (AMD EPYC), summing to 2.5 min.", "BoltzTraP2, band interpolation and search for valleys (42 atoms, 52 bands, 33 irreducible k-points): 3 s on 4 vCPUs (AMD EPYC).", "Together these used 15 vCPU-hours."]}}